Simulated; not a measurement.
{"film": "amorphous Y₂Si₂O₇", "gas": "Ne", "method": "Plane-wave PAW DFT in VASP 6.6.1, at Γ, in fixed periodic cells with one neutral molecule or atom of the gas. The learned potential PET-MAD-S 1.6, with D3, proposed the sites and paths, and chose the optimiser's steps. Any structure here was then relaxed on r²SCAN+rVV10's own forces, with a cutoff of 400 eV and VASP's standard PAW datasets for most non-metals. Those settings also gave the vibrations, and leave multiple bonds such as N₂'s about 1% too long. Energies are single points at those structures, with more accurate datasets and a cutoff of 600 eV, in r²SCAN+rVV10, rev-vdW-DF2, PBE0-D3(BJ) and r²SCAN. The last lacks long-range dispersion, and any of them may prefer another site or path than the first's. Spin is assumed to be absent. Energies have no zero-point or thermal term, unless they say so.", "cells": "The film is modelled by 5 periodic cells, with no surface, which were chosen from 8 for a low energy and a wide gap. They were quenched from the melt, with springs to keep hot anions from pairing: 5 by the learned potential NEP89, under 1 GPa, at a median of about 9 K/ps. The learned potential PET-MAD-S 1.6 then annealed each briefly and kept whichever of 210 or more local disturbances lowered it, and r²SCAN+rVV10 relaxed it to zero stress. This case tried 5 of them, with their atoms relaxed again in VASP.", "check_against_measurements": "This case has no verdict of its own. r²SCAN+rVV10's medians, with zero-point energy, were compared with measurements by marks that were set beforehand. Plain, melt-quenched amorphous SiO₂ passes, against silica glass. For He, Ne, H₂, O₂, Ar and N₂ the barriers to diffusion are off by 0.11 eV (14%) on average, and the permeabilities, at 200 to 1,000 °C, by a factor of 5. With Kr too, the permeabilities' activation energies are off by 0.16 eV (19%). Ar's barriers are too high, and O₂'s and N₂'s too low. SiO₂ of ordinary density that was built by bond switching is too open: its permeabilities are about 30 times too high, and their activation energies just miss their mark of 25%. A looser set of four barriers to diffusion, whose real films may differ from these cells, is off by 44%, and misses its mark of 35%. He's in amorphous ZrSiO₄ is within 1%, and water's is too low by under 10% in SiO₂ and by about a quarter in porous SiCOH, but H₂'s in hydrogenated carbon is six times too high. Against membranes that probably have pores or defects, with no mark, the activation energies of He and H₂ in SiC:H are six to eight times too high, and in the most methylated SiCOH, He's is about 20% too high and CO₂'s a third of the measured one. So a deposited film may pass a gas far more easily than these cells do.", "known_errors": "These are of the barrier to permeation in r²SCAN+rVV10, with percentages of the values' mean size. A case's cells scatter by 0.42 eV (37%) on average, as a standard deviation, so a median of five is itself rough. In cells of 22 films, nearly all of light elements, eight k-points or single points in a second code (our DFT code) each moved it by under 0.01 eV (under 1%) on average. Relaxing at the final settings moved it by 0.02 eV (1%), mostly through one cell that fell by a fifth. In the learned potential, eight copies of the cell with one molecule lowered it by 0.04 eV (3%) on average, and by up to 0.12 eV, in the 20 that converged. A harder search from another seed gave the same value, to 0.03 eV, in 24 of 28 cells, a lower one in two, a higher one in one, and no path in one. ", "film_alone": {"atoms_in_a_cell": {"O": 70, "Si": 20, "Y": 20}, "density_g_per_cm3": 4.0, "median_gap_at_Γ_eV": {"r²SCAN+rVV10": 4.72, "rev-vdW-DF2": 4.17, "PBE0-D3(BJ)": 6.71, "r²SCAN": 4.83}}, "definitions": "A cell's path is the lowest that was found on which the gas can go on without end, in any one direction, through the periodic film. A window is a narrow place between two voids, and a top is a maximum of the energy along a path. The barrier to permeation is the highest top's energy minus the free gas's, and is negative where the whole path lies below that. The barrier to diffusion is that top's energy minus the cell's lowest site's, for a gas that has come to equilibrium among the sites. The gas has to stay whole, with no new covalent bond, though it may bind to a metal's ion, and H₂O, NH₃, HF and H₂ to any cation. Nothing here includes pinholes, cracks, grain boundaries, pores wider than a cell or transport after a reaction, any of which can carry far more in a real film. The potential searched the windows, dropping any hop in which the gas reacts, and it alone shows that a path joins up. DFT converged those of its tops that could be the highest, and their rivals, and then relaxed to both sides of the highest. A ring is a loop of the film's bonds at that top. The gas is followed in straight lines from the top to the minima on both sides, and may cross the smallest ring well before or after the top, which counts only if that ring is still whole. A larger ring is also named if one was found around the gas at the top. A top's lowest vibration is taken for the one along the path, and is left out. The gas's vibrations are harmonic, with the film held. One whose force constant is negative or under 0.05 eV/Å² is listed as soft, and is raised to that wherever it's used. The film's strain energy is that of its atoms as they stand, with the gas taken away, minus the relaxed film's. Two of the film's atoms count as bonded up to 0.33 Å beyond their covalent radii's sum, but not a metal to a metal, Si or Ge, nor two cations that only share an edge. A bond is listed as broken or made only if their distance also changes by more than 0.5 Å.", "cells_with_a_value": 5, "median_barrier_to_permeation_eV": {"r²SCAN+rVV10": 1.93, "rev-vdW-DF2": 2.12, "PBE0-D3(BJ)": 2.06, "r²SCAN": 2.07}, "methods_with_dispersion_agree_on_that": {"on_the_sign": true, "spread_eV": 0.19, "as_a_percent_of_r²SCAN+rVV10's": 10}, "median_barrier_to_diffusion_eV": {"r²SCAN+rVV10": 1.96, "rev-vdW-DF2": 2.01, "PBE0-D3(BJ)": 1.95, "r²SCAN": 1.97}, "r²SCAN+rVV10's_medians_with_the_gas's_zero-point_energy_eV": {"permeation": 1.97, "diffusion": 1.98}, "rough_permeability": {"about": "By transition-state theory at each cell's highest top alone: (kT/h) × (q_top/q_gas) × exp(−E/kT) × L²/(3V) ÷ RT. E is the barrier to permeation with no zero-point energy, L the path's repeat and V the cell's volume. q_top is the partition function of the gas's vibrations there, less the lowest, and q_gas the free ideal gas's in a unit volume, both from the bottoms of their wells. Every method takes r²SCAN+rVV10's vibrations. For a dilute gas, the flux through a film is this times the difference in pressure, divided by the thickness. It leaves out other paths and tops, tunnelling, the film's own motion and any change in the film on heating. It's therefore uncertain by a power of ten at best, and by many where the barrier is high, the film is cold or the cells differ.", "median_log10_of_mol_per_m_s_Pa": {"25 °C": {"r²SCAN+rVV10": -46.9, "rev-vdW-DF2": -50.2, "PBE0-D3(BJ)": -49.1, "r²SCAN": -49.3}, "200 °C": {"r²SCAN+rVV10": -34.7, "rev-vdW-DF2": -36.7, "PBE0-D3(BJ)": -36.0, "r²SCAN": -36.2}, "400 °C": {"r²SCAN+rVV10": -28.5, "rev-vdW-DF2": -29.9, "PBE0-D3(BJ)": -29.4, "r²SCAN": -29.5}, "900 °C": {"r²SCAN+rVV10": -22.2, "rev-vdW-DF2": -23.0, "PBE0-D3(BJ)": -22.7, "r²SCAN": -22.8}}, "r²SCAN+rVV10's_in_each_cell": {"25 °C": [-48.9, -40.6, -48.9, -46.9, -36.8], "200 °C": [-35.9, -30.8, -36.1, -34.7, -28.4], "400 °C": [-29.4, -25.8, -29.5, -28.5, -24.1], "900 °C": [-22.7, -20.8, -22.9, -22.2, -19.8]}}, "by_cell": {"cell 1": {"search": "The potential tried 74 windows and relaxed 47 hops among 30 sites, in 24,178 force calls. The path repeats after 16.1 Å. DFT was run at 7 of its 7 tops, and at 3 of rival paths.", "highest_top": {"energy_above_the_free_gas_eV": {"r²SCAN+rVV10": 2.05, "rev-vdW-DF2": 2.25, "PBE0-D3(BJ)": 2.24, "r²SCAN": 2.19}, "r²SCAN+rVV10": {"it_is": "a converged saddle", "zero-point_energy_above_the_free_gas's_eV": 0.04, "gas's_wavenumbers_per_cm": [310, 390], "nearest_contacts_Å": "Ne···O 2.32, Ne···O 2.38, Ne···O 2.39, Ne···O 2.39, Ne···Y 2.42, Ne···Y 2.45", "gas's_Bader_charge": -0.05, "from_its_centre_to_the_untouched_film's_nearest_atom_Å": 1.53, "film's_largest_move_Å": "O 1.00", "film's_strain_energy_eV": 0.95, "film's_bonds_changed": {"broken": {"Y–O": 1}}, "film's_atoms_within_4_Å_of_that_centre": "O -0.40 -0.79 -2.14; O 0.07 -0.71 2.27; O 1.97 0.25 -1.33; O -0.30 1.68 1.68; Y 1.60 1.77 0.36; Y -1.78 -1.61 -0.50; Si -1.12 0.41 2.22; O -2.29 -0.01 1.10; Si 1.22 -1.00 -2.04; O -1.28 2.19 -1.89; O 1.51 -2.45 -1.41; Si 0.09 -2.32 2.21; O 2.73 0.64 1.79; O -1.21 -2.82 1.32; O 1.56 -2.68 1.71; O -3.17 -0.41 -1.85; O 0.34 3.81 -0.05; Y -1.48 0.83 -3.57"}}, "barrier_to_diffusion_eV": {"r²SCAN+rVV10": 2.12, "rev-vdW-DF2": 2.19, "PBE0-D3(BJ)": 2.18, "r²SCAN": 2.13}, "the_step_across_that_top_in_r²SCAN+rVV10": {"gas's_move_Å": 2.3, "film's_largest_move_Å": 1.4, "smallest_ring_found_that_the_gas_passes_through": "Y₂Si₂O₄", "top_above_the_minima_on_its_two_sides,_at_the_relaxations'_settings_eV": [1.0, 0.36]}}, "cell 2": {"search": "The potential tried 71 windows and relaxed 22 hops among 30 sites, in 12,445 force calls. The path repeats after 10.8 Å. DFT was run at 4 of its 4 tops, and at 0 of rival paths.", "highest_top": {"energy_above_the_free_gas_eV": {"r²SCAN+rVV10": 1.54, "rev-vdW-DF2": 1.76, "PBE0-D3(BJ)": 1.61, "r²SCAN": 1.67}, "r²SCAN+rVV10": {"it_is": "a converged saddle", "zero-point_energy_above_the_free_gas's_eV": 0.04, "gas's_wavenumbers_per_cm": [230, 390], "nearest_contacts_Å": "Ne···O 2.27, Ne···O 2.30, Ne···Y 2.41, Ne···O 2.60, Ne···O 2.61, Ne···O 2.63", "gas's_Bader_charge": -0.05, "from_its_centre_to_the_untouched_film's_nearest_atom_Å": 1.74, "film's_largest_move_Å": "O 0.58", "film's_strain_energy_eV": 0.73, "film's_bonds_changed": {"broken": {"Y–O": 2}, "made": {"Y–O": 2}}, "film's_atoms_within_4_Å_of_that_centre": "O 0.09 1.89 -1.26; O 0.59 -1.91 1.13; Y -1.65 -1.59 0.73; O 2.53 0.00 0.61; O -2.50 -0.16 -0.74; O -1.80 1.19 1.49; Si 0.62 0.92 -2.49; Si 1.93 -1.10 1.65; O -0.32 -0.40 -2.73; Y -1.95 2.16 -0.66; O 2.11 0.51 -2.05; Y 2.20 2.14 -0.21; O 1.66 -0.47 3.10; O 0.93 3.34 1.12; O -2.13 -1.04 2.90; Si -2.26 0.66 2.94; O -2.38 -2.94 -0.97"}}, "barrier_to_diffusion_eV": {"r²SCAN+rVV10": 1.54, "rev-vdW-DF2": 1.6, "PBE0-D3(BJ)": 1.47, "r²SCAN": 1.54}, "the_step_across_that_top_in_r²SCAN+rVV10": {"gas's_move_Å": 4.5, "film's_largest_move_Å": 0.3, "smallest_ring_found_that_the_gas_passes_through": "Y₃SiO₄", "top_above_the_minima_on_its_two_sides,_at_the_relaxations'_settings_eV": [0.94, 1.35]}}, "cell 3": {"search": "The potential tried 74 windows and relaxed 44 hops among 28 sites, in 25,499 force calls. The path repeats after 11.2 Å. DFT was run at 2 of its 5 tops, and at 9 of rival paths.", "highest_top": {"energy_above_the_free_gas_eV": {"r²SCAN+rVV10": 2.04, "rev-vdW-DF2": 2.2, "PBE0-D3(BJ)": 2.27, "r²SCAN": 2.19}, "r²SCAN+rVV10": {"it_is": "a converged saddle", "zero-point_energy_above_the_free_gas's_eV": 0.04, "gas's_wavenumbers_per_cm": [290, 340], "nearest_contacts_Å": "Ne···O 2.34, Ne···O 2.36, Ne···O 2.44, Ne···Y 2.50, Ne···O 2.58, Ne···Si 2.61", "gas's_Bader_charge": -0.05, "from_its_centre_to_the_untouched_film's_nearest_atom_Å": 1.22, "film's_largest_move_Å": "O 1.24", "film's_strain_energy_eV": 1.33, "film's_bonds_changed": {"broken": {"Y–O": 5}, "made": {"Y–O": 4}}, "film's_atoms_within_4_Å_of_that_centre": "O 0.61 1.77 1.39; O 2.33 -0.28 -0.22; O -1.49 -0.89 -1.72; Y -2.49 -0.04 0.14; O -1.48 2.06 -0.45; Si -0.94 -2.23 -0.97; O -1.37 -2.17 0.60; O 0.66 -2.28 -1.23; Si 2.04 -1.85 -0.46; Si -0.38 2.71 0.59; Y 1.78 0.06 2.20; O 1.94 -2.37 1.09; O -0.14 -0.04 3.25; O -2.66 0.30 2.28; O 0.90 1.03 -3.56; O 0.62 3.76 -0.25; O 2.86 1.88 -1.91; Si -1.65 0.39 3.59"}}, "barrier_to_diffusion_eV": {"r²SCAN+rVV10": 2.03, "rev-vdW-DF2": 2.01, "PBE0-D3(BJ)": 2.07, "r²SCAN": 2.05}, "the_step_across_that_top_in_r²SCAN+rVV10": {"gas's_move_Å": 2.7, "film's_largest_move_Å": 1.3, "smallest_ring_found_that_the_gas_passes_through": "Y₂Si₃O₅", "top_above_the_minima_on_its_two_sides,_at_the_relaxations'_settings_eV": [0.06, 1.53]}}, "cell 4": {"search": "The potential tried 74 windows and relaxed 51 hops among 34 sites, in 31,177 force calls. The path repeats after 16.0 Å. DFT was run at 1 of its 6 tops, and at 7 of rival paths.", "highest_top": {"energy_above_the_free_gas_eV": {"r²SCAN+rVV10": 1.93, "rev-vdW-DF2": 2.12, "PBE0-D3(BJ)": 2.06, "r²SCAN": 2.07}, "r²SCAN+rVV10": {"it_is": "a converged saddle", "zero-point_energy_above_the_free_gas's_eV": 0.04, "gas's_wavenumbers_per_cm": [260, 430], "nearest_contacts_Å": "Ne···O 2.22, Ne···O 2.28, Ne···O 2.32, Ne···Y 2.53, Ne···Si 2.53, Ne···O 2.63", "gas's_Bader_charge": -0.06, "from_its_centre_to_the_untouched_film's_nearest_atom_Å": 1.51, "film's_largest_move_Å": "O 0.73", "film's_strain_energy_eV": 0.9, "film's_bonds_changed": {"broken": {"Y–O": 1}}, "film's_atoms_within_4_Å_of_that_centre": "O -0.14 -2.22 -0.13; O 0.95 2.06 0.13; O -1.89 1.36 -0.04; Y -2.14 -1.33 -0.22; Si -0.58 2.46 0.05; O 2.19 -0.97 -1.08; O 1.75 -0.32 1.97; Si 1.38 -2.29 -0.62; Y 2.78 0.87 0.12; O -1.70 -0.79 -2.30; O -1.75 -1.67 1.94; O -0.39 1.00 2.92; Y 0.44 -2.39 2.25; Si 1.20 0.77 3.07; O -0.80 3.03 -1.55; O 2.05 -2.95 0.74; Si -3.27 1.68 -0.93; O -1.07 3.54 1.11"}}, "barrier_to_diffusion_eV": {"r²SCAN+rVV10": 1.96, "rev-vdW-DF2": 2.01, "PBE0-D3(BJ)": 1.95, "r²SCAN": 1.97}, "the_step_across_that_top_in_r²SCAN+rVV10": {"gas's_move_Å": 5.6, "film's_largest_move_Å": 0.3, "smallest_ring_found_that_the_gas_passes_through": "Y₂Si₂O₄", "top_above_the_minima_on_its_two_sides,_at_the_relaxations'_settings_eV": [1.77, 1.5]}}, "cell 5": {"search": "The potential tried 72 windows and relaxed 26 hops among 23 sites, in 14,817 force calls. The path repeats after 11.2 Å. DFT was run at 2 of its 4 tops, and at 2 of rival paths.", "highest_top": {"energy_above_the_free_gas_eV": {"r²SCAN+rVV10": 1.32, "rev-vdW-DF2": 1.58, "PBE0-D3(BJ)": 1.46, "r²SCAN": 1.45}, "r²SCAN+rVV10": {"it_is": "a converged saddle", "zero-point_energy_above_the_free_gas's_eV": 0.04, "gas's_wavenumbers_per_cm": [220, 380], "nearest_contacts_Å": "Ne···O 2.32, Ne···O 2.34, Ne···Y 2.35, Ne···O 2.39, Ne···Si 2.67, Ne···O 2.81", "gas's_Bader_charge": -0.04, "from_its_centre_to_the_untouched_film's_nearest_atom_Å": 1.42, "film's_largest_move_Å": "Y 1.12", "film's_strain_energy_eV": 0.73, "part_of_that_which_stays_once_the_film_is_relaxed_without_the_gas_eV": 0.12, "film's_bonds_changed": {"broken": {"Y–O": 2}, "made": {"Y–O": 3}}, "film's_atoms_within_4_Å_of_that_centre": "O -0.66 0.38 -2.19; O -1.13 -1.57 1.31; Y 0.39 0.28 2.30; O 1.58 1.32 -1.21; Si 0.92 0.56 -2.44; O 0.60 2.36 1.40; O 1.31 -1.81 2.00; Si 0.01 -2.68 1.48; O -2.94 0.59 0.65; O 0.41 -3.37 0.04; Y 0.07 3.33 -0.77; O 1.71 -0.75 -2.91; Y -3.05 -1.69 0.28; Si -2.01 -0.17 -2.92; O -2.73 -1.24 -1.91; O -1.28 0.24 3.49"}}, "barrier_to_diffusion_eV": {"r²SCAN+rVV10": 1.33, "rev-vdW-DF2": 1.44, "PBE0-D3(BJ)": 1.34, "r²SCAN": 1.34}, "the_step_across_that_top_in_r²SCAN+rVV10": {"gas's_move_Å": 3.8, "film's_largest_move_Å": 0.3, "smallest_ring_found_that_the_gas_passes_through": "Y₃Si₂O₅", "top_above_the_minima_on_its_two_sides,_at_the_relaxations'_settings_eV": [0.64, 0.79]}}}, "run_times": ["r²SCAN+rVV10 relaxation and vibrations of the free gas, in VASP (1 atoms): 50 s on 16 vCPUs (AMD EPYC).", "single points in r²SCAN+rVV10, then rev-vdW-DF2, then r²SCAN, then PBE0-D3(BJ), in VASP, 16 runs (1 to 111 atoms): 209 to 3,368 s each on 16 vCPUs (AMD EPYC, Intel Xeon).", "r²SCAN+rVV10 relaxation of the film alone, in VASP, 10 runs (110 atoms): 250 to 2,877 s each on 16 vCPUs (AMD EPYC, Intel Xeon).", "the search for sites and paths with the learned potential PET-MAD-S 1.6, 5 runs (111 atoms): 2,204 to 5,870 s each on 16 vCPUs (AMD EPYC).", "r²SCAN+rVV10 relaxation of the gas at a site, in VASP, 17 runs (111 atoms): 222 to 637 s each on 16 vCPUs (AMD EPYC, Intel Xeon).", "r²SCAN+rVV10 search for the saddle at a top, in VASP, 37 runs (111 atoms): 448 to 4,263 s each on 16 vCPUs (AMD EPYC, Intel Xeon).", "r²SCAN+rVV10 relaxations from both sides of the highest top, in VASP, 5 runs (111 atoms): 1,657 to 2,871 s each on 16 vCPUs (AMD EPYC, Intel Xeon).", "single points in r²SCAN+rVV10, in VASP, 10 runs (110 atoms): 254 to 446 s each on 16 vCPUs (AMD EPYC, Intel Xeon).", "r²SCAN+rVV10 vibrations of the gas in the held film, in VASP, 10 runs (111 atoms): 428 to 1,454 s each on 16 vCPUs (AMD EPYC, Intel Xeon)."]}